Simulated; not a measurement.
{"formula": "CeRh3B", "space_group": "Pm-3m", "property": "Bader charges", "method": {"name": "r²SCAN, with Bader's analysis of the density", "program": "our DFT code", "known_error": "In our tests on over 100 crystals, our DFT code's and VASP's mean charges of an element differed by 0.01 e in the median, and by about 0.3 e at most, in perchlorates, where our DFT code's match a calculation with all the electrons."}, "notes": ["A Bader charge is not an oxidation state: in a salt it's usually smaller, and in an alloy it also counts how the atoms share the space.", "Our own script averages the atoms' charges, and gives any maximum of the density on a bond between two like atoms of a non-metal or metalloid to those atoms.", "Electrons between the atoms, as in an electride, count as an atom's unless the density has a maximum there.", "The remaining notes are on the crystal's structure and ground state.", "r²SCAN leaves the 4f electron of trivalent Ce at the Fermi level, which can make an insulator a metal. A partly filled 4f shell has several states in r²SCAN, and a calculation can end in one that is up to 0.1 eV per atom above the lowest."], "caution": "The crystal's structure or ground state is in some doubt; see the notes after the results.", "structure": {"cell": {"a": 4.208}, "sites": [["Ce", "1a", 0, 0, 0], ["Rh", "3c", 0, 0.5, 0.5], ["B", "1b", 0.5, 0.5, 0.5]], "relaxed_in": "r²SCAN", "starting_structure": "a measured one from the Crystallography Open Database"}, "values": {"mean_charges_e": {"Ce": 1.55, "Rh": -0.49, "B": -0.08}, "mean_basin_volumes_Å3": {"Ce": 17.2, "Rh": 16.9, "B": 6.7}}, "ground_state": {"method": "r²SCAN", "program": "our DFT code", "energy_above_hull_meV_per_atom": 0, "magnetic_order": "ferromagnetic", "kind_of_order_is_decided_in_this_method": false}, "notes_on_the_results": {"notes": ["The remaining notes are on the crystal's structure and ground state.", "The magnetic order is undecided, since the lowest states are too close to rank with confidence. DFT often gives a metal weak moments that the real one lacks, so this one's may not be real."]}, "run_times": {"this_property": ["Our DFT code, r²SCAN single point with Bader charges (5 atoms, 1,372 k-points, spin-polarised): 37 s on 4 vCPUs (AMD EPYC)."]}}